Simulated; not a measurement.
{"formula": "Rb2Li14Pb3O14", "space_group": "Immm", "property": "point defect", "of": {"defect": "Cr on Li's site", "site": ["Li", "8l", 0, 0.3547, 0.2688]}, "method": {"name": "HSE06 supercell at one k-point, with the atoms held where r²SCAN left them after a search in PBEsol, and corrected for its size", "program": "VASP 6.6.1, with our DFT code for the band gap and the permittivities, and pydefect 0.10.1 for the correction", "known_error": "Twelve levels of V to Ni in five semiconductors, none an oxide or halide, lay 0.2 eV too near the valence band on average and up to 0.75."}, "notes": ["Only the nearest neighbours are listed, so longer bonds may be left out.", "The remaining notes are on the crystal's structure and ground state.", "The gap in r²SCAN is typically 20 to 30% too narrow, by our tests."], "caution": "Some of these results are doubtful; see the notes after them.", "structure": {"cell": {"a": 7.27, "b": 7.958, "c": 12.837}, "sites": [["Rb", "4e", 0.2671, 0, 0], ["Li", "4g", 0, 0.3421, 0], ["Li", "8l", 0, 0.3547, 0.2688], ["Li", "16o", 0.2273, 0.344, 0.1345], ["Pb", "2c", 0.5, 0.5, 0], ["Pb", "4i", 0, 0, 0.228], ["O", "4f", 0.2048, 0.5, 0], ["O", "8l", 0, 0.187, 0.3728], ["O", "8l", 0, 0.2184, 0.1289], ["O", "8m", 0.2915, 0, 0.2497]], "relaxed_in": "r²SCAN", "starting_structure": "a calculated one from the Materials Project"}, "values": {"host_band_gap_eV": 3.42, "stable_charges": [4, 3, 2, 0, -2], "further_charges_may_be_stable": true, "transition_levels": [{"charges": "+4/+3", "above_valence_band_eV": 0.04, "below_conduction_band_eV": 3.39}, {"charges": "+3/+2", "above_valence_band_eV": 2.15, "below_conduction_band_eV": 1.28}, {"charges": "+2/0", "above_valence_band_eV": 2.78, "below_conduction_band_eV": 0.64}, {"charges": "0/-2", "above_valence_band_eV": 3.27, "below_conduction_band_eV": 0.16}]}, "ground_state": {"method": "r²SCAN", "program": "our DFT code", "energy_above_hull_meV_per_atom": 0, "magnetic_order": "none"}, "notes_on_the_results": {"notes": ["Charges from +5 to −3 were calculated, in a supercell of 132 atoms whose images lie 10.8 Å apart. There, at one mean-value k-point, away from Γ, VASP relaxed 57 defect structures with PBEsol, and then, with r²SCAN, the best at each charge that the defect held. A relaxation stops, often at its first step in the second functional, once it is predicted to gain under 4 meV more in the first or 8 meV in the second, and that gain is counted. One that runs out of steps may have up to 50 meV left. The size correction (after Kumagai and Oba) uses a static permittivity of 8.5 to 14.4 by axis. Of two sites it is on the one that is lowest at a charge of +3, by 0.04 eV in PBEsol. Its other charges were started only there, and on another site its levels may differ.", "VASP then ran HSE06 on nine of the defect's structures and on the perfect cell, with the atoms held. Those are the states that were stable in r²SCAN or might become so, with any other spin that lay lowest in PBEsol but that neither of the two could hold, and the hybrid hasn't tested any other charge. The valence-band top is the perfect cell's highest level, moved by r²SCAN's step from its k-point to the true top, and the gap of 3.4 eV is HSE06's by our DFT code. These values leave out spin–orbit coupling, which widens the ground state's gap by 0.02 eV.", "As the Fermi level rises through the gap, the defect's charge goes from +4 to +3, then +2, then 0, then −2. (+4/+3) lies 0.04 eV above the valence-band top and 3.39 eV below the conduction-band bottom. (+3/+2) lies 2.15 eV above the valence-band top and 1.28 eV below the conduction-band bottom. (+2/0) lies 2.78 eV above the valence-band top and 0.64 eV below the conduction-band bottom. It takes more than one electron at once, but there the charge +1 lies 0.07 eV higher, so near that a negative U isn't shown. (0/−2) lies 3.27 eV above the valence-band top and 0.16 eV below the conduction-band bottom. It takes more than one electron at once (negative U), and there the charge −1 lies 0.12 eV higher.", "Counting from the valence-band top, the study from r²SCAN's energies, in the same gap, has (+4/+3) at 0.37 eV; (+3/+2) at 2.05 eV; (+2/+1) at 2.65 eV; (+1/0) at 2.72 eV; (0/−1) at 3.12 eV; (−1/−2) at 3.35 eV.", "At a charge of +3, with two unpaired electrons and 93% of the atoms' spin on one Cr, it has 4 O at 1.75 to 1.82 Å, where Li had 4 O at 1.89 to 2.10 Å. At a charge of +2, with three unpaired electrons and 64% of the atoms' spin on one Cr, it has 4 O at 1.74 to 1.79 Å, where Li had 4 O at 1.89 to 2.10 Å. At a charge of +4, with one unpaired electron and 93% of the atoms' spin on one Cr, it has 4 O at 1.68 to 1.74 Å, where Li had 4 O at 1.89 to 2.10 Å. At a charge of 0, with three unpaired electrons and 64% of the atoms' spin on one Cr, it has 4 O at 1.71 to 1.82 Å, where Li had 4 O at 1.89 to 2.10 Å. At a charge of −2, with three unpaired electrons and 63% of the atoms' spin on one Cr, it has 4 O at 1.70 to 1.82 Å, where Li had 4 O at 1.89 to 2.10 Å, and lies 0.3 Å off the site, and one O atom has moved 0.8 Å off its site.", "At a charge of 0, HSE06 leaves a force of 0.9 eV/Å, net of any in the perfect cell, on an atom, so that state might gain up to some tenths of an eV by relaxing.", "At a charge of +1 and −1 at least one starting structure didn't settle, or rearranged the whole cell, and is left out. It didn't settle on every site, so a lower one may have been missed. Where Cr has a partly filled d or f shell, its levels are less sure, since its structures and spins come from semilocal functionals, and a hybrid too can misplace such a shell. That near the valence-band top, and at so high a charge, (+4/+3) may not lie in the gap at all, given the error of the correction for the cell's size. That near the conduction-band bottom, and at so high a charge, (0/−2) may not lie in the gap at all, given the error of the correction for the cell's size.", "In r²SCAN another spin lay about as low at a charge of 0 and −2. The hybrid may not have been run with that spin, so such a charge may be more stable than it seems here.", "In the study in r²SCAN, the last hole at a charge of +4 is bound hardly more deeply, if at all, than one that traps itself in the perfect crystal, which gains 0.61 eV with its self-interaction avoided. So it may belong or pass to the host, and that charge may not be stable. In the study in r²SCAN, the last electron at a charge of −2 is bound hardly more deeply, if at all, than one that traps itself in the perfect crystal, which gains 0.41 eV with its self-interaction avoided. So it may belong or pass to the host, and that charge may not be stable. In such a compound of Pb, HSE06's gap may be too wide as well as too narrow, and the levels' depths err with it."]}, "run_times": {"this_property": ["Our DFT code, r²SCAN single point (33 atoms, 32 k-points): 19 s on 4 vCPUs (AMD EPYC).", "Our DFT code, HSE06 single point with band energies (33 atoms, 32 k-points, bands at 2 k-points): 2.3 min on 16 vCPUs (AMD EPYC).", "Our DFT code, r²SCAN single point with band energies (33 atoms, 4×4×4 k-mesh, bands at 4 k-points): 7 s on 16 vCPUs (AMD EPYC).", "Our DFT code, r²SCAN DFPT Γ-point phonons, permittivity and Born charges with their ground state (33 atoms, 48 k-points, further k-points of its own for the field's response): 89 s on 16 vCPUs (AMD EPYC).", "pydefect, finite-size charge corrections, 69 runs: 2 to 4 s each on 4 vCPUs, summing to 3.0 min.", "Its runs, timed or not, include those on the perfect crystal, and the semilocal search for the defect's structures."]}}